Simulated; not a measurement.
{"formula": "Li2MnV(PO4)2", "space_group": "P2_1/m", "property": "relaxed structure and formation energy", "method": {"name": "r²SCAN+U (U = 1.7 eV on Mn and 1 eV on V)", "program": "dft", "known_error": "On oxides and halides with a U in our tests, it missed measured formation enthalpies by 0.03 eV per atom and volumes by 1% on average. Its competing phases and elements may have used any of our builds. Put on one zero, their energies agreed within 0.13 meV per atom in nine of ten, but about one magnetic run in fifty ended in another state."}, "notes": ["A learned potential took the relaxation's first steps, and DFT finished it. No distortion of lower symmetry was looked for, except any that an order of spins or orbitals brings, so the crystal may be unstable against one.", "The hull is built from a list of measured and predicted phases of these elements, in the same method. Most of those were relaxed by a learned potential and then loosely by DFT, which in a few left the potential's cell as it was.", "The energies of the metals with a U, and of O₂, F₂ and Cl₂, each have a shift that is fitted to measured formation enthalpies.", "A label such as Li1 counts that element's sites, in the structure's order.", "The formation energy is relative to bcc Li, Mn's fitted energy, V's fitted energy, black P (measured enthalpies usually start from red P or else from white P, which lies higher) and O₂'s fitted energy.", "Our list of phases has no other structure of this formula, so none was compared.", "The relaxed crystal is itself among the listed phases, one from the Materials Project.", "In our tests on oxides, the gap in r²SCAN with a U missed measured ones by 0.5 eV on average, and was about as often too wide as too narrow.", "r²SCAN+U can choose the wrong magnetic order, or give one to a crystal that really has none."], "values": {"formation_energy_eV_per_atom": -2.534, "energy_above_hull_meV_per_atom": 7, "band_gap_eV": 2.86, "gap_is_direct": false, "least_direct_gap_eV": 2.99, "density_g_per_cm3": 3.46, "volume_Å3_per_atom": 10.61, "magnetic_order": "antiferromagnetic", "kind_of_order_is_decided_in_this_method": true, "net_moment_μB_per_formula_unit": 0.0, "dimensions_of_bonding": 3, "is_polar": false, "nearest_neighbours_Å": {"P–O": 1.52, "Li–O": 2.09, "V–O": 2.12, "Mn–O": 2.13}, "neighbours": {"Li1 and Li2": "6 O at 2.09 to 2.21 Å [LiO₆ octahedron, angles 72 to 108°]", "Mn": "6 O at 2.13 to 2.25 Å [MnO₆ octahedron, angles 66 to 116°]", "V": "6 O (1 at 2.12, 2 at 2.15 and 3 at 2.20 Å) [VO₆ octahedron, angles 68 to 114°]", "P1 and P2": "4 O at 1.52 to 1.56 Å", "O1 and O3": "1 P at 1.52 to 1.54 Å, 1 V at 2.12 to 2.20 Å and 2 Li at 2.10 to 2.21 Å", "O2 and O4": "1 P at 1.52 to 1.54 Å, 2 Li at 2.09 to 2.20 Å and 1 Mn at 2.16 to 2.22 Å", "O5 and O6": "1 P at 1.56 Å, 1 Mn at 2.13 to 2.25 Å, 1 Li at 2.11 to 2.14 Å and 1 V at 2.15 to 2.20 Å"}, "shortest_distances_of_other_pairs_Å": {"Li–Li": 3.03, "Li–V": 3.25, "Li–Mn": 3.26, "Mn–V": 3.87}, "lowest_mixture_of_other_formulas": [{"formula": "LiMnPO4", "space_group": "Pnma", "share_of_atoms": 0.5, "formation_energy_eV_per_atom": -2.533, "structure_is_from": "the Materials Project"}, {"formula": "LiVPO4", "space_group": "Cmcm", "share_of_atoms": 0.5, "formation_energy_eV_per_atom": -2.549, "structure_is_from": "the Materials Project"}], "energy_above_that_mixture_meV_per_atom": 7}, "structure": {"cell": {"a": 4.714, "b": 6.06, "c": 10.395, "beta": 90.08}, "sites": [["Li", "2a", 0, 0, 0], ["Li", "2d", 0.5, 0, 0.5], ["Mn", "2e", 0.0262, 0.25, 0.723], ["V", "2e", 0.4774, 0.25, 0.2235], ["P", "2e", 0.5895, 0.25, 0.9118], ["P", "2e", 0.9095, 0.25, 0.4074], ["O", "2e", 0.2326, 0.25, 0.4034], ["O", "2e", 0.2666, 0.25, 0.9067], ["O", "2e", 0.7123, 0.25, 0.0494], ["O", "2e", 0.7896, 0.25, 0.5451], ["O", "4f", 0.2269, 0.548, 0.6622], ["O", "4f", 0.2765, 0.5474, 0.1578]], "relaxed_in": "r²SCAN+U (U = 1.7 eV on Mn and 1 eV on V)", "before_relaxation": {"source": "a calculated one from the Materials Project", "space_group": "P2_1/m", "cell": {"a": 4.786, "b": 6.144, "c": 10.557, "beta": 90.1}, "sites": [["Li", "2a", 0, 0, 0], ["Li", "2d", 0.5, 0, 0.5], ["Mn", "2e", 0.0234, 0.25, 0.7224], ["V", "2e", 0.4795, 0.25, 0.223], ["P", "2e", 0.5888, 0.25, 0.9104], ["P", "2e", 0.9111, 0.25, 0.4069], ["O", "2e", 0.2324, 0.25, 0.4024], ["O", "2e", 0.2679, 0.25, 0.9049], ["O", "2e", 0.7104, 0.25, 0.0472], ["O", "2e", 0.7924, 0.25, 0.5437], ["O", "4f", 0.224, 0.5487, 0.6624], ["O", "4f", 0.2774, 0.5486, 0.1589]]}}, "notes_on_the_results": {"notes": ["Through its 6 O, Li1 shares edges with 2 Li, 2 Mn and 2 P, and corners with 4 V and 2 P. Through its 6 O, Li2 shares edges with 2 Li, 2 V and 2 P, and corners with 4 Mn and 2 P. Through its 6 O, Mn shares edges with 2 Li and 1 P, and corners with 4 Li, 4 V and 4 P. Through its 6 O, V shares edges with 2 Li and 1 P, and corners with 4 Li, 4 Mn and 4 P. Through its 4 O, P1 shares edges with 2 Li and 1 Mn, and corners with 2 Li, 1 Mn and 3 V. Through its 4 O, P2 shares edges with 2 Li and 1 V, and corners with 2 Li, 3 Mn and 1 V.", "Occupations of the d shells' natural orbitals, out of 1 for each spin, with U = 1.7 eV on Mn and 1 eV on V: Mn, majority 1.00 × 3, 0.99 × 2 and minority 0.08 × 2, 0.03, 0.02 × 2; V, majority 0.99 × 3, 0.13, 0.12 and minority 0.11, 0.10, 0.04, 0.03 × 2.", "The band gap is indirect, from the zone-boundary point k = (0.5, 0.5, −0.5) to Γ. The least direct gap lies at Γ. Here k is in the reciprocal axes of the conventional cell."]}, "run_times": {"relaxation_and_ground_state": ["The learned potential PET-OMat, first guess at the structure, which DFT may not use (28 atoms): 19 s on 4 vCPUs (AMD EPYC).", "r²SCAN+U single point, 34 runs (spin-polarised): from 4 s (28 atoms, 32 k-points, light settings) to 42 s (28 atoms, 120 k-points) on 16 vCPUs, summing to 6.4 min.", "r²SCAN+U relaxation (28 atoms, 36 k-points, spin-polarised, 6 steps): 10 s on 16 vCPUs (AMD EPYC).", "r²SCAN+U single point with band energies, 2 runs (28 atoms, 120 k-points, spin-polarised): 63 s (bands at 20 k-points) and 83 s (bands at 93 k-points) on 16 vCPUs (Intel Xeon).", "Together these used 2.4 vCPU-hours."]}}